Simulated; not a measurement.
{"formula": "Y2RhGa3", "space_group": "P6_3/mmc", "property": "plasma frequency and Fermi velocity", "method": {"name": "r²SCAN", "program": "The DFT code and BoltzTraP2 26.3.1", "known_error": "In our tests on 28 metals, its plasma frequencies missed the measured ones by 13% in the median and were mostly too high, most of all in the magnets Fe and FeSn, at 1.7 and 2.6 times the measured."}, "notes": ["BoltzTraP2 interpolated the bands from 95 irreducible k-points. The sums over the Fermi surface are at 300 K, without spin–orbit coupling. The plasma frequency is Drude's, unscreened. All electrons are taken to have one mean free path λ, which isn't calculated. Correlations that make electrons heavier are left out.", "These are the figures of the magnetic order that is given, and can change much with that order."], "caution": "The crystal's structure or ground state is in some doubt; see the notes after the results.", "values": {"plasma_frequency_eV": 2.24, "rms_fermi_velocity_1e5_m_per_s": 2.7, "resistivity_times_mean_free_path_1e-16_ohm_m2": 31.2, "lowest_plasma_frequency_eV": 2.04, "highest_plasma_frequency_eV": 2.58, "resistivity_times_mean_free_path_along_best_axis_1e-16_ohm_m2": 22.9, "resistivity_times_mean_free_path_along_worst_axis_1e-16_ohm_m2": 38.1, "spin_polarisation_of_current_percent": -16}, "structure": {"cell": {"a": 5.49, "c": 8.584}, "sites": [["Y", "4f", "1/3", "2/3", 0.0526], ["Rh", "2a", 0, 0, 0], ["Ga", "6h", 0.8354, 0.6708, 0.25]], "relaxed_in": "r²SCAN", "starting_structure": "a calculated one from the Alexandria database"}, "ground_state": {"method": "r²SCAN", "program": "dft", "energy_above_hull_meV_per_atom": 65, "magnetic_order": "ferromagnetic"}, "notes_on_the_results": {"notes": ["The plasma frequency is 2.04 eV in the ab plane and 2.58 along c, with a root mean square of 2.24.", "The resistivity times λ is 38.1 × 10⁻¹⁶ Ω m² in the ab plane and 22.9 along c, with a harmonic mean of 31.2.", "The mean plasma frequency is 1.45 eV for the majority spin and 1.70 eV for the minority spin, which add in squares. In these sums the two spins have 0.31 and 0.18 states per eV and atom, with root-mean-square velocities of 2.20 and 3.41 × 10⁵ m/s. With one relaxation time, the current's spin polarisation is 16%, in favour of the minority spin.", "The remaining notes are on the crystal's structure and ground state.", "Another structure of this formula, one from Alexandria in space group Cm, lies 28 meV per atom below the crystal.", "DFT often gives a metal weak moments that the real one lacks, so this one's may not be real."]}, "run_times": {"this_property": ["r²SCAN single point with band energies, 3 runs (12 atoms, 486 k-points, spin-polarised): from 28 s (bands at 48 k-points) to 52 s (bands at 320 k-points) on 16 vCPUs (Intel Xeon), summing to 1.8 min.", "BoltzTraP2, band interpolation and Boltzmann transport, 2 runs (12 atoms): 3 s (13 bands, 48 irreducible k-points) and 4 s (15 bands, 95 irreducible k-points) on 4 vCPUs (AMD EPYC).", "Together these used 29 vCPU-minutes."]}}